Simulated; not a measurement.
{"material": "Al0.83Sc0.17N with Y on 4.17% of the cation sites, stress-free", "series": ["Wurtzites with 2 Y on cation sites, in a cell of 48 formula units, stress-free: the host changes", "Al0.83Sc0.17N with 2 X on cation sites, in a cell of 48 formula units, stress-free: the element X changes", "Al0.83Sc0.17N with n Y on cation sites, in a cell of 48 formula units, stress-free: the number n changes"], "method": "Plane-wave PAW DFT in our DFT code, with static nuclei, in a neutral periodic cell of 48 formula units, Al38Sc8Y2N48. Structures were searched with the learned potential PET-MAD, which also proposed the steps, and relaxed on r²SCAN+rVV10's forces at the k-point (¼, ¼, ¼). Values in r²SCAN, PBEsol and LDA are each relaxed again in that functional, on its own lattice, and HSE06's are single points on the r²SCAN+rVV10 structures. Energies, gaps and charges are taken on four k-points that include Γ, after a search for lower electronic states, which also tries spin in the main method, and in the others if the gap is narrow. A gap is between the last filled and the first empty level there, a defect's included. The smooth cutoff is centred at 570 eV, or 510 eV in HSE06. The cell's size and c/a are free, and it keeps its hexagonal shape. The cations are in one fixed quasi-random arrangement. Coordinations are Hoppe's effective ones, with their weighted bond lengths. The dopants' and vacancies' sites aren't searched again in the reversed state, so it can differ in energy. Uniform reversal is a climbing elastic band on which the columns of atoms along c are held in step. The atoms are otherwise free. A barrier is its top over the starting state. That top wasn't tested for a second unstable direction, so a lower way may lie beside it. The polarisation is half the charge that a reversal moves along c, by Berry phases. Those phases, and the images' and the reversed state's energies, are at (¼, ¼, ¼). The steepest slope is the field along c at which the band's own path would run downhill throughout. Nothing is relaxed in a field, so it only estimates the intrinsic coercive field. Real films switch by nuclei and moving walls, at lower fields. The free path holds no atoms, and its barrier depends on the cell's size. It was searched with PET-MAD, on which its way between the saddles rests. The other methods have only the saddle that is highest in the main one.", "known_errors": ["The checks against measurements give mean differences, for r²SCAN+rVV10 unless another method is named. Our marks were set beforehand. A value's is in brackets, and changes between compositions or stresses have to be within 50% of their size, with 80% going the right way.", "The polarisation, against the remanent one of AlScN, AlBN, AlYN, AlGdN, GaScN and ZnMgO films: 7% off on 15 values (mark 10%); the changes are 37% off; 6 of 6 go the right way. This met our marks.", "The steepest slope of a uniform reversal's energy against its polarisation, in stress-free cells, against alloy films' coercive fields: 4.0 times as large on 9 values (mark 50%). This missed our marks. In clamped AlScN it's 6 times. Films switch by nuclei and moving walls.", "That slope's relative changes, against those of coercive fields: the changes are 39% off; 12 of 14 go the right way. This met our marks.", "Barriers have no measured values. Other dopants weren't checked, nor the effects of vacancies.", "VASP's r²SCAN+rVV10 differs by 1% on 6 barriers (of 228 meV per formula unit on average).", "In undoped crystals, on 24 barriers (of 409 meV per formula unit on average), the differences from the RPA are 3% for r²SCAN+rVV10, 4% for r²SCAN, 8% for PBEsol, 4% for LDA and 2% for HSE06.", "The free path is searched twice, the second time harder, and the lower sound one is kept. ", "Our DFT code warns that the Berry phases' mesh is coarse, but 2×2×4 k-points changed 7 polarisations by 0.2% at most.", "Another quasi-random arrangement of the dopants changed 12 uniform barriers by 4% on average, and 19 meV per formula unit at most."], "starting_state": {"r²SCAN+rVV10": {"a_A": 3.208, "c_A": 5.033, "c_over_a": 1.569, "mean_u": 0.3877, "least_and_most_buckling_of_a_column_A": [0.28, 0.65], "volume_per_cation_site_A3": 22.43, "by_element": {"Al": {"coordination": 4.0, "bond_A": 1.903, "bader_charge_e": 2.49}, "Y": {"coordination": 4.0, "bond_A": 2.187, "bader_charge_e": 1.96}, "Sc": {"coordination": 3.9, "bond_A": 2.067, "bader_charge_e": 1.88}, "N": {"coordination": 3.8, "bond_A": 1.924, "bader_charge_e": -2.37}}}, "gap_eV": {"r²SCAN+rVV10": 4.08, "HSE06": 4.95}}, "uniform_reversal": {"by the layered hexagonal structure": {"motion": "Each buckled layer flattens, and buckles the other way.", "barrier_meV_per_formula_unit": {"r²SCAN+rVV10": 161.0, "r²SCAN": 170.9, "PBEsol": 122.1, "LDA": 118.1, "HSE06": 156.4}, "polarisation_uC_per_cm2": {"r²SCAN+rVV10": 120.5, "r²SCAN": 120.6, "PBEsol": 119.2, "LDA": 120.7}, "steepest_slope_as_a_field_there_and_back_MV_per_cm": {"r²SCAN+rVV10": [21.4, 21.4], "r²SCAN": [22.6, 22.5], "PBEsol": [17.3, 17.2], "LDA": [17.2, 17.2]}, "reversed_state's_energy_meV_per_formula_unit": {"r²SCAN+rVV10": 0.9, "r²SCAN": 0.9, "PBEsol": 0.8, "LDA": 0.9}, "r²SCAN+rVV10": {"anions'_mean_travel_against_the_cations_A": 1.131, "effective_charge_of_an_anion_over_that_travel_e": -2.98, "images": {"charge_switched_uC_per_cm2": [0.0, 7.5, 17.8, 32.8, 54.0, 99.8, 123.0, 160.4, 188.5, 208.9, 223.2, 233.5, 241.0], "energy_meV_per_formula_unit": [0.0, 10.5, 39.2, 83.0, 129.5, 160.7, 160.0, 157.0, 127.5, 81.9, 40.0, 11.3, 0.9], "largest_force_left_eV_per_A": 0.07}}, "top": {"r²SCAN+rVV10": {"a_A": 3.378, "c_A": 4.31, "c_over_a": 1.276, "mean_u": 0.4824, "least_and_most_buckling_of_a_column_A": [0.04, 0.09], "volume_per_cation_site_A3": 21.29, "by_element": {"Al": {"coordination": 4.4, "bond_A": 1.959, "bader_charge_e": 2.51}, "Y": {"coordination": 4.9, "bond_A": 2.187, "bader_charge_e": 1.96}, "Sc": {"coordination": 4.8, "bond_A": 2.094, "bader_charge_e": 1.88}, "N": {"coordination": 4.4, "bond_A": 1.983, "bader_charge_e": -2.38}}}, "gap_eV": {"r²SCAN+rVV10": 2.5, "HSE06": 3.37}}}}, "lowest_free_path_found": {"search": "PET-MAD relaxed 10 paths, towards 1 reversed state. The one that was kept, by its r²SCAN+rVV10 top, began as the route by the layered hexagonal structure, taken by single columns. It has 21 high summits in PET-MAD, of which r²SCAN+rVV10 refined 1.", "barrier_meV_per_formula_unit": {"r²SCAN+rVV10": 73.7, "r²SCAN": 70.5, "PBEsol": 71.5, "LDA": 74.4, "HSE06": 69.9}, "r²SCAN+rVV10": {"barrier_eV_per_cell": 3.54, "barrier_over_the_lowest_uniform_one": 0.46, "columns_at_the_top": {"under a fifth of the way": 7, "on their way": 1, "over four fifths of the way": 16}}, "top": {"r²SCAN+rVV10": {"a_A": 3.22, "c_A": 5.077, "c_over_a": 1.576, "mean_u": 0.5425, "least_and_most_buckling_of_a_column_A": [-0.66, 0.68], "volume_per_cation_site_A3": 22.8, "by_element": {"Al": {"coordination": 3.9, "bond_A": 1.898, "bader_charge_e": 2.5}, "Y": {"coordination": 4.0, "bond_A": 2.195, "bader_charge_e": 1.97}, "Sc": {"coordination": 3.9, "bond_A": 2.07, "bader_charge_e": 1.89}, "N": {"coordination": 3.7, "bond_A": 1.919, "bader_charge_e": -2.37}}}, "gap_eV": {"r²SCAN+rVV10": 3.57, "HSE06": 4.35}}}, "changes": {"from": "AlN with Sc on 16.7% of the cation sites, stress-free", "the barrier to uniform reversal by the layered hexagonal structure, in meV per formula unit": {"r²SCAN+rVV10": 11.6, "r²SCAN": 12.2, "PBEsol": 6.1, "LDA": 6.4, "HSE06": 9.5, "methods_agree_on_the_sign": "yes"}, "the barrier on the lowest free path found, in meV per formula unit": {"r²SCAN+rVV10": -3.1, "r²SCAN": -3.5, "PBEsol": -2.3, "LDA": -2.0, "HSE06": -3.8, "methods_agree_on_the_sign": "too close to tell"}, "the polarisation that reverses by the layered hexagonal structure, in μC/cm²": {"r²SCAN+rVV10": -2.9, "r²SCAN": -2.9, "PBEsol": -3.1, "LDA": -3.1, "methods_agree_on_the_sign": "yes"}}, "r²SCAN+rVV10_structure_at_the_top_by_the_layered_hexagonal_structure": {"cell_A": [[10.133, 0.0, 0.0], [0.0, 11.701, 0.0], [0.0, 0.0, 8.621]], "fractional_positions": {"Al": "0.0016 0.0007 0.9754; 0.1651 0.2454 0.9734; 0.0027 0.1618 0.2261; 0.1669 0.4030 0.2217; 0.9985 0.9996 0.4778; 0.1622 0.2463 0.4794; 0.0001 0.1604 0.7268; 0.1655 0.4099 0.7309; 0.0066 0.4975 0.9747; 0.1679 0.7584 0.9665; 0.1664 0.9262 0.2215; 0.0028 0.4975 0.4788; 0.1658 0.7578 0.4875; 0.0021 0.6698 0.7285; 0.1643 0.9237 0.7314; 0.3310 0.0034 0.9769; 0.5009 0.2474 0.9787; 0.3328 0.1701 0.2230; 0.4991 0.4082 0.2259; 0.5027 0.2459 0.4749; 0.3327 0.1665 0.7298; 0.3307 0.4929 0.9802; 0.4988 0.7552 0.9707; 0.4992 0.9241 0.2261; 0.5033 0.7564 0.4830; 0.4993 0.9217 0.7270; 0.8340 0.2432 0.9819; 0.6647 0.1631 0.2307; 0.6693 0.9984 0.4787; 0.8342 0.2391 0.4717; 0.6667 0.1594 0.7224; 0.6611 0.5030 0.9822; 0.8350 0.7545 0.9661; 0.8347 0.9251 0.2301; 0.6640 0.5037 0.4712; 0.8321 0.7548 0.4875; 0.6674 0.6755 0.7290; 0.8373 0.9193 0.7232", "Y": "0.0028 0.6708 0.2250; 0.8327 0.4135 0.7249", "Sc": "0.3319 0.0033 0.4741; 0.5002 0.4107 0.7272; 0.3352 0.6701 0.2224; 0.3283 0.4922 0.4696; 0.3338 0.6667 0.7272; 0.6682 0.9994 0.9735; 0.8324 0.4086 0.2251; 0.6638 0.6752 0.2233", "N": "0.0001 0.0013 0.2169; 0.1656 0.2423 0.2127; 0.0020 0.1623 0.4662; 0.1524 0.4050 0.4670; 0.0015 0.0002 0.7172; 0.1635 0.2449 0.7215; 0.9991 0.1647 0.9679; 0.1668 0.4097 0.9665; 0.0132 0.4858 0.2130; 0.1771 0.7710 0.2083; 0.0013 0.6678 0.4854; 0.1553 0.9158 0.4666; 0.0188 0.5072 0.7207; 0.1593 0.7625 0.7256; 0.0007 0.6670 0.9547; 0.1666 0.9241 0.9666; 0.3335 0.0069 0.2127; 0.5010 0.2444 0.2170; 0.3317 0.1804 0.4670; 0.5115 0.4081 0.4613; 0.3312 0.0023 0.7231; 0.5020 0.2336 0.7168; 0.3337 0.1686 0.9669; 0.4992 0.4130 0.9751; 0.3306 0.4835 0.2136; 0.4981 0.7674 0.2129; 0.3330 0.6775 0.4711; 0.5095 0.9162 0.4682; 0.3232 0.4900 0.7206; 0.5090 0.7612 0.7208; 0.3342 0.6632 0.9682; 0.4878 0.9166 0.9653; 0.6669 0.0014 0.2237; 0.8338 0.2317 0.2223; 0.6656 0.1628 0.4663; 0.8325 0.4165 0.4640; 0.6676 0.9972 0.7128; 0.8335 0.2265 0.7113; 0.6670 0.1754 0.9673; 0.8326 0.4138 0.9774; 0.6533 0.4979 0.2162; 0.8270 0.7703 0.2139; 0.6670 0.6710 0.4745; 0.8349 0.9191 0.4731; 0.6562 0.5183 0.7170; 0.8343 0.7540 0.7195; 0.6668 0.6710 0.9620; 0.8461 0.9151 0.9615"}}, "run_times": ["one route's r²SCAN+rVV10 relaxations and elastic bands in our DFT code, with starts and steps from PET-MAD (96 atoms): 728 s on 8 vCPUs (AMD EPYC).", "a search for paths with PET-MAD, and its r²SCAN+rVV10 saddles in our DFT code, 2 runs (96 atoms): 2,626 to 5,202 s each on 16 vCPUs (AMD EPYC).", "r²SCAN+rVV10 single points in our DFT code, with a search for lower electronic states and Bader charges (96 atoms): 368 s on 16 vCPUs (AMD EPYC).", "the phases, bands and saddle relaxed again in r²SCAN, in our DFT code, with steps from PET-MAD (96 atoms): 436 s on 8 vCPUs (AMD EPYC).", "r²SCAN single points in our DFT code, with a search for lower electronic states (96 atoms): 182 s on 16 vCPUs (AMD EPYC).", "the phases, bands and saddle relaxed again in PBEsol, in our DFT code, with steps from PET-MAD (96 atoms): 470 s on 8 vCPUs (AMD EPYC).", "PBEsol single points in our DFT code, with a search for lower electronic states (96 atoms): 53 s on 16 vCPUs (AMD EPYC).", "the phases, bands and saddle relaxed again in LDA, in our DFT code, with steps from PET-MAD (96 atoms): 376 s on 8 vCPUs (AMD EPYC).", "LDA single points in our DFT code, with a search for lower electronic states (96 atoms): 56 s on 16 vCPUs (AMD EPYC).", "HSE06 single points in our DFT code, with a search for lower electronic states (96 atoms): 52 s on one H200.", "r²SCAN+rVV10 single points in our DFT code, with a search for lower electronic states and Berry phases (96 atoms): 267 s on 16 vCPUs (AMD EPYC).", "r²SCAN single points in our DFT code, with a search for lower electronic states and Berry phases (96 atoms): 291 s on 16 vCPUs (AMD EPYC).", "PBEsol single points in our DFT code, with a search for lower electronic states and Berry phases (96 atoms): 67 s on 16 vCPUs (AMD EPYC).", "LDA single points in our DFT code, with a search for lower electronic states and Berry phases (96 atoms): 59 s on 16 vCPUs (AMD EPYC)."]}